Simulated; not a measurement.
{"formula": "KCoO2", "space_group": "P4/nmm", "property": "relaxed structure and formation energy", "method": {"name": "r²SCAN+U (U = 2.3 eV on Co)", "program": "dft", "known_error": "On oxides and halides with a U in our tests, it missed measured formation enthalpies by 0.03 eV per atom and volumes by 1% on average. Its competing phases and elements may have used any of our builds. Put on one zero, their energies agreed within 0.13 meV per atom in nine of ten, but about one magnetic run in fifty ended in another state."}, "notes": ["A learned potential took the relaxation's first steps, and DFT finished it. No distortion of lower symmetry was looked for, except any that an order of spins or orbitals brings, so the crystal may be unstable against one.", "The hull is built from a list of measured and predicted phases of these elements, in the same method. Most of those were relaxed by a learned potential and then loosely by DFT, which in a few left the potential's cell as it was.", "The energies of the metals with a U, and of O₂, F₂ and Cl₂, each have a shift that is fitted to measured formation enthalpies.", "A label such as O1 counts that element's sites, in the structure's order.", "The formation energy is relative to bcc K, Co's fitted energy and O₂'s fitted energy.", "Its gap is called direct or indirect in the zone of the magnetic cell, which is twice as large as the crystal's primitive cell and folds its bands.", "In our tests on oxides, the gap in r²SCAN with a U missed measured ones by 0.5 eV on average, and was about as often too wide as too narrow.", "r²SCAN+U can choose the wrong magnetic order, or give one to a crystal that really has none."], "caution": "Some of these results are doubtful; see the notes after them.", "structure": {"origin_choice": 2, "cell": {"a": 3.796, "c": 7.925}, "sites": [["K", "2c", 0.25, 0.25, 0.3436], ["Co", "2c", 0.25, 0.25, 0.9087], ["O", "2a", 0.75, 0.25, 0], ["O", "2c", 0.25, 0.25, 0.6899]], "relaxed_in": "r²SCAN+U (U = 2.3 eV on Co)", "before_relaxation": {"source": "a measured one from the Crystallography Open Database", "space_group": "P4/nmm", "origin_choice": 2, "cell": {"a": 3.811, "c": 7.908}, "sites": [["K", "2c", 0.25, 0.25, 0.3402], ["Co", "2c", 0.25, 0.25, 0.9232], ["O", "2a", 0.75, 0.25, 0], ["O", "2c", 0.25, 0.25, 0.6812]]}}, "values": {"formation_energy_eV_per_atom": -1.435, "energy_above_hull_meV_per_atom": 0, "band_gap_eV": 1.87, "gap_is_direct": false, "least_direct_gap_eV": 1.88, "density_g_per_cm3": 3.78, "volume_Å3_per_atom": 14.27, "magnetic_order": "antiferromagnetic", "kind_of_order_is_decided_in_this_method": false, "net_moment_μB_per_formula_unit": 0.0, "dimensions_of_bonding": 3, "is_polar": false, "nearest_neighbours_Å": {"Co–O": 1.73, "K–O": 2.7}, "neighbours": {"K": "5 O (4 at 2.70 and 1 at 2.74 Å) [KO₅ square pyramid; 4 more O at 3.32 Å]", "Co": "5 O (1 at 1.73 and 4 at 2.03 Å) [CoO₅ square pyramid]", "O1": "4 Co at 2.03 Å", "O2": "1 Co at 1.73 Å and 5 K (4 at 2.70 and 1 at 2.74 Å)"}, "shortest_distances_of_other_pairs_Å": {"Co–Co": 3.05, "K–Co": 3.35, "K–K": 3.65}, "lowest_mixture_of_other_formulas": [{"formula": "K4Co2O5", "space_group": "P2_1/c", "share_of_atoms": 0.579, "formation_energy_eV_per_atom": -1.448, "structure_is_by_analogy": true}, {"formula": "K3Co5O10", "space_group": "P1", "share_of_atoms": 0.237, "formation_energy_eV_per_atom": -1.373, "structure_is_from": "our own calculations"}, {"formula": "Co3O4", "space_group": "Fd-3m", "share_of_atoms": 0.184, "formation_energy_eV_per_atom": -1.309, "structure_is_from": "the Materials Project"}], "energy_above_that_mixture_meV_per_atom": -30}, "measured": ["Measured at an unlisted temperature: a = 3.811 Å and c = 7.908 Å (Jansen and Hoppe, Zeitschrift für anorganische und allgemeine Chemie 417, 31, 1975; COD 1527585). The relaxed volume is 0.6% smaller. In the measured cell, the relaxed fractional coordinates put every atom within 0.12 Å of its measured place. One K atom's nearest Co in the measured crystal lies at 3.30 Å, and in the relaxed one those two lie 3.45 Å apart. Either the calculation or the measurement may be at fault, since published coordinates are often much less sure than the cell.", "Measured: density 3.65 g/cm³ (tetragonal, powder, directly measured, not X-ray density).", "Measured: volume 14.36 Å³/atom (diffraction)."], "notes_on_the_results": {"notes": ["An atom of Co has a shortest bond of 1.73 Å, against 1.91 in the starting structure.", "Through its 5 O, Co shares edges with 4 Co, and corners with 4 Co (Co–O–Co 138°). That count leaves out K.", "Another structure of this formula, one from the Materials Project in space group I-42d, lies 18 meV per atom above the crystal.", "The relaxed crystal is itself among the listed phases, one from the Materials Project, and the Materials Project or the COD lists a sample in its space group.", "The magnetic order is undecided, since the states that were compared may fill their orbitals differently.", "Occupations of the d shells' natural orbitals, out of 1 for each spin, with U = 2.3 eV on Co: Co, majority 1.00 × 2, 0.99 × 3 and minority 1.00, 0.33, 0.28, 0.27, 0.19.", "The electrons with a U may settle in several states, and this is the lowest that a search found in this cell."]}, "run_times": {"relaxation_and_ground_state": ["r²SCAN+U single point, 15 runs: from 5 s (8 atoms, 108 k-points, spin-polarised, light settings) to 16 s (16 atoms, 54 k-points, spin-polarised, light settings) on 4 vCPUs (AMD EPYC), summing to 2.1 min.", "r²SCAN+U single point, 2 runs (spin-polarised): 16 s (16 atoms, 200 k-points) and 18 s (32 atoms, 32 k-points, light settings) on 16 vCPUs (AMD EPYC).", "r²SCAN+U search for the lowest filling of the orbitals, 2 runs (spin-polarised, light settings): 6 s (8 atoms, 32 k-points) and 9 s (16 atoms, 18 k-points) on 4 vCPUs (AMD EPYC).", "r²SCAN+U relaxation, 3 runs (8 atoms): from 11 s (192 k-points, 4 steps) to 14 s (72 k-points, 7 steps) on 4 vCPUs (AMD EPYC), summing to 37 s.", "r²SCAN+U relaxation (16 atoms, 36 k-points, spin-polarised, 6 steps): 11 s on 16 vCPUs (AMD EPYC).", "r²SCAN+U single point with band energies, 2 runs (16 atoms, 200 k-points, spin-polarised): 12 s (bands at 11 k-points) and 20 s (bands at 71 k-points) on 16 vCPUs (AMD EPYC).", "Together these used 32 vCPU-minutes."]}}